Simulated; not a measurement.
{"material": "amorphous SiO₂/largely crystalline HfO₂ with an oxide layer of 75% Be and 25% Ge", "family": "dipole layers between amorphous silica and largely crystalline hafnia", "design": {"dopant": "Be", "codopant": "Ge", "share": 25}, "added_cations_1e14_per_cm2": {"Be": 5.44, "Ge": 1.81}, "method": "Learned potentials made this structure. NEP89 quenched the two films, and PET-MAD relaxed them, and then, with every mass set to 25 u, melted the middle of the stack at 5000 K, held it at 3200 K for 4.5 ps, cooled it to 1400 K in 9 ps and then to 100 K, and relaxed it. r²SCAN at 500 eV (PAW, Γ point, dipole correction) then relaxed it for up to 12 steps, towards 0.12 eV/Å. Atoms tagged 0 stayed where the potentials put them, and those tagged 2 moved as one body. The undoped stacks' and crystalline oxides' values were calculated beforehand in the DFT code, with the same PAW files. A threshold shift is the vacuum step of a blank, which is the same stack with a layer of HfO₂, less this stack's.", "check_against_measurements": "This method missed its check: for six elements, differences between mean shifts were 0.32 V off, where 0.25 was allowed and predicting no change gives 0.44. That supports a large change's direction, and not its size. The other quantities are unchecked. No measured shift was compared for Be. No measured shift was compared for Ge.", "limits": "There is no silicon channel, gate metal or fixed charge, and the layer was put at the interface by hand. The potentials have no explicit long-range electrostatics. PET-MAD's energies favour large dipoles more than r²SCAN's do, so it probably exaggerates differences between layers. The slab's free faces can set its gap. The melt's height is fixed by an assumed volume for each oxide, which the added thickness mostly repeats.", "note": "This is one small glass. Its step scatters from glass to glass by 0.6 to 1.2 V, depending on the layer, so only the mean of many is a prediction. A state's shares are as the DFT code divides it among the atoms, and another division would give other shares.", "zero_of_the_shifts": "The blank only adds HfO₂ to HfO₂, which should shift nothing, yet its vacuum step lies 0.26 ± 0.05 V from that of the stack with no layer, for an unknown cause. So the zero of these shifts is unsure by about that much, and those from the blank were mostly more negative than the measured ones.", "threshold_shift_of_all_cells_V": {"mean": 0.095, "standard_error": 0.079, "cells": 124, "mean_from_the_stack_with_no_layer": 0.355}, "r2SCAN": {"vacuum_step_hafnia_less_silica_eV": -1.48, "slab_gap_eV": 4.194, "highest_filled_state_shares": {"O": 0.94, "Si": 0.0, "Hf": 0.05, "Be": 0.0, "Ge": 0.0}, "lowest_empty_state_shares": {"O": 0.38, "Si": 0.0, "Hf": 0.62, "Be": 0.0, "Ge": 0.0}, "threshold_shift_V": 0.085, "largest_force_left_eV_per_angstrom": 0.109, "dopants": {"Be": {"effective_coordination_number": 3.23, "oxygen_bond_angstrom": 1.585, "share_of_its_oxygens_on_Si": 0.53, "share_of_its_oxygens_on_Hf": 0.59}, "Ge": {"effective_coordination_number": 4.45, "oxygen_bond_angstrom": 1.796, "share_of_its_oxygens_on_Si": 0.11, "share_of_its_oxygens_on_Hf": 0.89}}, "Si_O_Si_bridges": 43, "oxygens_on_one_Si": 11, "O_O_bonds": 0}, "structure_from_the_learned_potentials": {"cell_angstrom": [10.5, 10.5, 28.0], "elements": "O O Si O Si O O O O O Si Si O O O O O O O Si O O Si O O O O O Si O O O O Si O Si O Si O O Si O O O Si O O O Si O Si Si Si Si Si O O O O O O O O O Si Si Si Si O Si O Si O O O Hf O O O O O O O Hf Hf O O O O O Hf Hf O O O O O O Hf Hf O O Hf O Hf O O Hf Hf O Hf Hf O O Hf O Hf O O Hf O O O O O O Hf O Hf O O Hf O O O Hf O Hf Hf O O Hf Hf O Be Be O Ge Be O O Be O O O O O Ge O Be Be O", "tags": "111011001000011111000100110010101011101010011011010000000011000001111111212212121112222111212211112111111221122112221222212122221122111211222112111111111111111111", "positions_angstrom": [[2.337, 3.491, 12.076], [10.295, 4.662, 9.634], [2.341, 0.335, 9.499], [2.556, 7.418, 8.758], [1.902, 1.934, 11.983], [7.181, 8.126, 18.252], [2.048, 0.667, 7.931], [3.734, 3.728, 5.997], [1.426, 9.571, 9.912], [0.396, 8.59, 7.713], [4.088, 7.032, 8.408], [5.14, 9.681, 6.878], [4.251, 5.845, 7.32], [2.941, 1.014, 12.805], [3.853, 10.378, 9.936], [6.959, 4.083, 12.394], [0.17, 7.297, 9.948], [1.066, 5.69, 11.763], [7.866, 5.01, 7.608], [4.957, 4.532, 6.682], [5.914, 10.472, 8.08], [8.148, 0.044, 9.461], [1.022, 4.642, 8.571], [4.654, 8.32, 7.618], [6.506, 1.873, 10.661], [6.168, 9.034, 10.199], [7.579, 8.41, 7.909], [7.849, 2.363, 8.348], [9.385, 1.962, 12.573], [9.134, 9.117, 5.836], [0.481, 1.676, 12.636], [1.551, 3.405, 7.659], [7.205, 4.433, 9.917], [1.189, 8.236, 9.061], [5.22, 10.348, 12.307], [10.329, 5.911, 10.712], [4.152, 8.223, 11.6], [7.139, 3.821, 8.428], [3.758, 5.549, 11.747], [9.204, 5.132, 5.465], [2.388, 4.879, 11.242], [6.347, 9.361, 5.803], [3.873, 10.435, 6.205], [2.303, 4.822, 9.614], [4.854, 9.595, 10.929], [7.524, 7.031, 5.722], [6.486, 6.463, 11.48], [1.937, 1.604, 10.391], [2.306, 0.413, 6.347], [5.151, 2.42, 12.916], [7.704, 5.474, 6.06], [7.001, 9.549, 8.903], [0.225, 5.644, 5.853], [2.143, 3.384, 6.117], [7.676, 8.526, 6.283], [5.615, 3.677, 7.898], [6.231, 4.824, 5.653], [2.024, 1.841, 5.614], [4.827, 6.645, 9.745], [9.048, 2.065, 10.951], [0.423, 7.21, 5.397], [0.58, 5.734, 7.447], [1.295, 9.807, 5.682], [1.266, 4.502, 5.288], [0.193, 8.676, 6.122], [4.888, 6.682, 11.411], [7.438, 5.203, 11.297], [7.892, 1.606, 9.878], [8.929, 5.82, 11.494], [3.489, 8.23, 15.76], [4.815, 0.815, 14.789], [4.492, 0.952, 13.234], [9.156, 6.913, 20.877], [3.672, 2.972, 18.83], [7.406, 9.666, 22.651], [5.659, 8.377, 22.271], [2.059, 5.483, 17.123], [2.16, 4.393, 20.687], [3.961, 0.389, 19.105], [3.91, 1.983, 22.71], [7.337, 0.213, 15.671], [7.249, 3.156, 18.39], [5.12, 2.97, 16.962], [9.162, 3.134, 22.275], [0.408, 0.549, 21.176], [5.664, 4.385, 20.69], [0.412, 1.983, 22.704], [7.644, 5.658, 14.52], [0.482, 3.091, 18.453], [8.628, 0.619, 13.149], [9.157, 8.378, 22.269], [9.136, 9.381, 18.553], [3.903, 9.667, 22.645], [7.407, 7.225, 22.698], [9.331, 5.608, 17.02], [3.904, 8.434, 18.785], [3.902, 5.473, 19.094], [7.535, 0.077, 18.992], [7.408, 5.794, 21.171], [9.142, 6.809, 15.214], [1.538, 3.213, 15.801], [0.407, 5.59, 19.074], [5.629, 9.399, 18.542], [9.514, 8.123, 16.863], [2.288, 9.535, 18.526], [3.905, 7.227, 22.697], [3.908, 4.422, 22.643], [2.136, 4.267, 18.702], [0.469, 1.727, 16.818], [0.403, 9.668, 22.642], [3.906, 5.796, 21.171], [5.54, 5.77, 14.973], [7.382, 5.566, 19.062], [7.412, 1.981, 22.712], [3.908, 0.549, 21.183], [0.41, 4.424, 22.638], [2.21, 4.955, 15.248], [5.662, 9.636, 20.692], [2.158, 6.915, 20.873], [5.662, 3.131, 22.278], [2.161, 1.663, 20.889], [10.135, 0.393, 15.597], [5.658, 6.909, 20.881], [0.133, 0.302, 18.492], [2.155, 9.639, 20.687], [9.16, 4.388, 20.688], [2.161, 3.135, 22.273], [5.661, 1.66, 20.896], [7.08, 2.127, 16.598], [9.061, 3.228, 13.494], [9.158, 1.664, 20.891], [7.409, 0.546, 21.184], [5.069, 6.95, 13.396], [0.579, 8.323, 18.898], [6.037, 5.818, 17.002], [2.157, 8.379, 22.266], [0.58, 6.247, 15.093], [5.527, 4.392, 18.512], [0.407, 5.798, 21.165], [7.412, 4.422, 22.646], [9.152, 9.638, 20.69], [9.114, 4.149, 18.394], [0.571, 6.91, 17.487], [0.408, 7.228, 22.693], [5.545, 10.349, 15.779], [5.234, 3.089, 14.356], [3.251, 8.787, 14.268], [8.776, 10.267, 14.673], [7.768, 3.988, 13.872], [8.768, 8.552, 14.346], [4.228, 4.282, 14.651], [4.104, 8.132, 13.245], [6.694, 3.29, 14.948], [5.553, 0.624, 17.254], [2.484, 0.874, 17.189], [3.725, 6.605, 15.61], [9.071, 2.638, 16.831], [4.045, 1.622, 17.729], [4.89, 8.951, 16.308], [6.995, 6.625, 17.996], [6.235, 2.759, 11.85], [2.156, 8.389, 16.754]]}, "structure_after_r2SCAN": {"cell_angstrom": [10.5, 10.5, 28.0], "elements": "O O Si O Si O O O O O Si Si O O O O O O O Si O O Si O O O O O Si O O O O Si O Si O Si O O Si O O O Si O O O Si O Si Si Si Si Si O O O O O O O O O Si Si Si Si O Si O Si O O O Hf O O O O O O O Hf Hf O O O O O Hf Hf O O O O O O Hf Hf O O Hf O Hf O O Hf Hf O Hf Hf O O Hf O Hf O O Hf O O O O O O Hf O Hf O O Hf O O O Hf O Hf Hf O O Hf Hf O Be Be O Ge Be O O Be O O O O O Ge O Be Be O", "tags": "111011001000011111000100110010101011101010011011010000000011000001111111212212121112222111212211112111111221122112221222212122221122111211222112111111111111111111", "positions_angstrom": [[2.3, 3.485, 12.053], [10.31, 4.65, 9.646], [2.307, 0.346, 9.496], [2.556, 7.418, 8.758], [1.818, 1.942, 11.939], [7.072, 8.091, 18.037], [2.048, 0.667, 7.931], [3.734, 3.728, 5.997], [1.422, 9.565, 9.92], [0.396, 8.59, 7.713], [4.088, 7.032, 8.408], [5.14, 9.681, 6.878], [4.251, 5.845, 7.32], [2.847, 0.976, 12.718], [3.831, 10.426, 9.926], [6.861, 4.102, 12.324], [0.168, 7.29, 9.945], [1.109, 5.697, 11.746], [7.866, 5.01, 7.608], [4.957, 4.532, 6.682], [5.914, 10.472, 8.08], [8.148, 0.04, 9.464], [1.022, 4.642, 8.571], [4.654, 8.32, 7.618], [6.476, 1.863, 10.614], [6.15, 9.044, 10.185], [7.579, 8.41, 7.909], [7.849, 2.363, 8.348], [9.312, 1.977, 12.52], [9.134, 9.117, 5.836], [0.411, 1.724, 12.632], [1.551, 3.405, 7.659], [7.233, 4.442, 9.902], [1.189, 8.236, 9.061], [5.161, 10.304, 12.292], [10.347, 5.906, 10.716], [4.106, 8.204, 11.491], [7.139, 3.821, 8.428], [3.808, 5.488, 11.678], [9.204, 5.132, 5.465], [2.416, 4.865, 11.208], [6.347, 9.361, 5.803], [3.873, 10.435, 6.205], [2.314, 4.819, 9.588], [4.817, 9.589, 10.884], [7.524, 7.031, 5.722], [6.542, 6.516, 11.407], [1.84, 1.617, 10.352], [2.306, 0.413, 6.347], [5.044, 2.412, 12.785], [7.704, 5.474, 6.06], [7.001, 9.549, 8.903], [0.225, 5.644, 5.853], [2.143, 3.384, 6.117], [7.676, 8.526, 6.283], [5.615, 3.677, 7.898], [6.231, 4.824, 5.653], [2.024, 1.841, 5.614], [4.857, 6.618, 9.716], [9.024, 2.114, 10.903], [0.423, 7.21, 5.397], [0.58, 5.734, 7.447], [1.295, 9.807, 5.682], [1.266, 4.502, 5.288], [0.193, 8.676, 6.122], [4.921, 6.67, 11.388], [7.446, 5.22, 11.273], [7.874, 1.604, 9.855], [8.961, 5.778, 11.527], [3.414, 8.194, 15.577], [4.702, 0.919, 14.702], [4.397, 0.95, 13.129], [9.04, 6.88, 20.64], [3.543, 2.933, 18.638], [7.29, 9.632, 22.414], [5.542, 8.344, 22.034], [1.947, 5.43, 16.871], [2.044, 4.36, 20.45], [3.827, 0.353, 18.88], [3.794, 1.95, 22.472], [7.178, 0.178, 15.467], [7.122, 3.134, 18.193], [4.981, 2.956, 16.765], [9.046, 3.101, 22.038], [0.291, 0.516, 20.94], [5.548, 4.352, 20.453], [0.296, 1.95, 22.467], [7.529, 5.632, 14.364], [0.366, 3.06, 18.221], [8.55, 0.613, 13.015], [9.04, 8.344, 22.032], [9.041, 9.356, 18.316], [3.787, 9.634, 22.408], [7.291, 7.192, 22.46], [9.235, 5.557, 16.783], [3.791, 8.408, 18.578], [3.778, 5.445, 18.851], [7.441, 0.053, 18.75], [7.292, 5.761, 20.934], [9.052, 6.779, 14.986], [1.376, 3.165, 15.567], [0.306, 5.559, 18.837], [5.515, 9.356, 18.318], [9.391, 8.063, 16.641], [2.172, 9.502, 18.303], [3.789, 7.194, 22.46], [3.792, 4.389, 22.406], [2.017, 4.234, 18.468], [0.341, 1.691, 16.624], [0.287, 9.635, 22.404], [3.79, 5.763, 20.934], [5.436, 5.658, 14.808], [7.283, 5.539, 18.832], [7.296, 1.948, 22.475], [3.792, 0.516, 20.946], [0.293, 4.391, 22.401], [2.067, 4.888, 15.004], [5.546, 9.602, 20.455], [2.042, 6.882, 20.636], [5.546, 3.098, 22.04], [2.045, 1.63, 20.652], [9.957, 0.283, 15.51], [5.541, 6.876, 20.644], [0.048, 0.285, 18.337], [2.039, 9.606, 20.45], [9.044, 4.355, 20.45], [2.045, 3.102, 22.036], [5.545, 1.627, 20.659], [6.948, 2.099, 16.43], [8.941, 3.215, 13.46], [9.042, 1.63, 20.654], [7.293, 0.513, 20.947], [5.028, 6.93, 13.241], [0.463, 8.29, 18.658], [5.93, 5.789, 16.797], [2.041, 8.346, 22.029], [0.484, 6.244, 14.865], [5.4, 4.368, 18.304], [0.291, 5.765, 20.928], [7.296, 4.388, 22.408], [9.036, 9.605, 20.454], [9.003, 4.123, 18.167], [0.479, 6.877, 17.248], [0.292, 7.195, 22.456], [5.453, 10.369, 15.621], [5.061, 3.002, 14.278], [3.189, 8.784, 14.098], [8.631, 10.214, 14.51], [7.645, 3.993, 13.786], [8.625, 8.516, 14.131], [4.057, 4.214, 14.507], [4.054, 8.118, 13.106], [6.529, 3.331, 14.821], [5.452, 0.622, 17.097], [2.358, 0.856, 16.964], [3.654, 6.576, 15.408], [8.938, 2.597, 16.64], [3.916, 1.595, 17.521], [4.794, 8.957, 16.129], [6.9, 6.594, 17.773], [6.154, 2.778, 11.765], [2.07, 8.342, 16.546]]}, "run_times": ["melt and quench of 2 cells with the learned potential PET-MAD, 64 runs (162 atoms): 2,275 to 5,627 s each on 4 vCPUs (AMD EPYC, Intel Xeon).", "r²SCAN relaxation, 128 runs (162 atoms): 109 to 960 s each on 16 vCPUs (AMD EPYC, Intel Xeon).", "HSE06 single point, 4 runs (162 atoms): 334 to 816 s each on 16 vCPUs (AMD EPYC, Intel Xeon)."]}